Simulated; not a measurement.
{"film": "amorphous SiOCN with 11% H", "guest": "Be", "method": "Plane-wave PAW DFT in our DFT code, at Γ, in fixed periodic cells with one added atom of the guest. Many starts were proposed by a learned potential, and r²SCAN found every structure here, with a cutoff of 330 eV, coarse grids and a held total spin. Energies are single points at those structures, with a free spin and the program's search for lower electronic states, in r²SCAN, r²SCAN+rVV10 and PBEsol at 570 eV, and in HSE06 and DD-PBE0 at 510 eV. (The cutoffs are smooth, and the program's warnings quote their upper ends, 10% higher.) Another method may prefer another site, spin or path than r²SCAN's. DD-PBE0 is PBE0 with 1/ε∞ of exact exchange, here 0.36. A full shell with a wide gap was tested for a magnetic state only in r²SCAN. There is no spin–orbit coupling, and no thermal or zero-point term. A cell's highest filled and lowest empty Kohn–Sham levels are given where they lie at the guest, shifted for its images, which can put them outside the gap.", "cells": "The film is modelled by 5 periodic cells, with no surface, which were chosen from 12 for a low energy and a wide gap. Each was built from chosen groups, with no dangling bond, by Wooten, Winer and Weaire's bond switching on our own rough springs, at a chosen 2.25 g/cm³, so its chemistry is assumed, and a deposited film has more defects. The learned potential PET-MAD-S 1.6 then relaxed each, with or without a brief anneal, and kept whichever of 40 or more local disturbances lowered it, and r²SCAN+rVV10 relaxed it to zero stress. This record uses 3 of them.", "check_against_measurements": "We found no measured energy of solution or charge level to check these against. Ten ions' bonds in silica, two silicate glasses and As₂Se₃ were a mean of 3.7% from those in X-ray absorption, and mostly too long, which missed our mark of 3%. The measured ions have compensating charges nearby, which these lack, and six are in a glass of another composition.", "known_errors": "Cells scatter by a median 0.14 eV, and in 10 trials another seed's first search moved the stablest energy by a mean of 0.15 eV (each about 6% of a typical one), and at worst by 0.65 eV. In cells four times as large, 9 energies at charge +1 moved by a mean of 0.02 eV (about 1%), 16 at +2 by 0.10 eV (2%), and 10 at higher charges by 0.25 eV (5%), and at worst by 0.53 eV. About a tenth of charged sites have a potential that is centred away from the guest, and can be further off. VASP's r²SCAN, at the same structures, differed from 21 energies of solution by a mean of 0.04 eV (1.5%). A search twice as hard found a site over 0.1 eV lower for 16 of 81 charges, and ended that much higher for 3. Real films have rarer and deeper sites, and other defects, than a few small cells do, and their density may differ.", "film_alone": {"atoms_in_a_cell": {"Si": 40, "O": 40, "N": 18, "C": 10, "H": 14}, "density_g_per_cm3": 2.35, "r²SCAN_permittivity_at_Γ_as_a_median_of_three_cells": {"static": 4.79, "optical": 2.75}, "gap_at_Γ_eV": {"r²SCAN": 4.75, "r²SCAN+rVV10": 4.66, "PBEsol": 4.15, "HSE06": 5.63, "DD-PBE0": 7.36}}, "definitions": "An energy of solution is that of moving one atom from its own crystal (hcp Be, relaxed in each semilocal method on a dense mesh), or from the vacuum, to the lowest site found in a cell. Any electrons go to or from the middle of that method's gap. A real contact sets another Fermi level, and each eV higher adds the charge × 1 eV, so a negative energy needn't mean that the metal dissolves. A charge is the whole cell's, and needn't be the guest's oxidation state. Its images are corrected by Kumagai and Oba's scheme. Charges from 0 to +2 were tried. A learned potential relaxed over 100 starts in a cell, in its voids and its bonds, and at each charge r²SCAN relaxed the lowest few and some others. In cell 1 r²SCAN also started from low sites found there for Ni. The guest replaces no atom, so a slow reaction with the film could end lower. A charge has values only if r²SCAN leaves no loose electron, hole or spin in the film in at least half of the cells, though the film's own bonds may take up or give a pair of electrons. A level under 0 or over the gap lies in a band. Two of the film's atoms count as bonded up to 0.33 Å over their covalent radii's sum, unless both are Si, Ge, B or P and they share two or more N, O or C neighbours. A bond is listed as broken or made only if their distance also changes by over 0.5 Å, and a metal's contacts with metals, Si or Ge aren't listed.", "stablest_charge_at_mid-gap": {"r²SCAN": "0", "r²SCAN+rVV10": "0", "PBEsol": "0", "HSE06": "0", "DD-PBE0": "0"}, "its_mean_energy_of_solution_eV": {"from_its_crystal": {"r²SCAN": -0.25, "r²SCAN+rVV10": -0.3, "PBEsol": -0.03}, "from_the_free_atom": {"r²SCAN": -4.05, "r²SCAN+rVV10": -4.18, "PBEsol": -4.01, "HSE06": -3.83, "DD-PBE0": -3.87}}, "mean_charge_levels_over_the_valence_edge_eV": {"r²SCAN": {"+2/0": 1.45}, "r²SCAN+rVV10": {"+2/0": 1.44}, "PBEsol": {"+2/0": 1.38}, "HSE06": {"+2/0": 2.18}, "DD-PBE0": {"+2/0": 3.14}}, "methods_agree_on": {"the_stablest_charge": true, "the_sign_from_its_crystal": true, "the_sign_from_the_free_atom": true}, "by_charge": {"0": {"mean_from_its_crystal_eV": {"r²SCAN": -0.25, "r²SCAN+rVV10": -0.3, "PBEsol": -0.03}, "mean_from_the_free_atom_eV": {"r²SCAN": -4.05, "r²SCAN+rVV10": -4.18, "PBEsol": -4.01, "HSE06": -3.83, "DD-PBE0": -3.87}, "r²SCAN_lowest_sites": {"cell 1": {"from_its_crystal_eV": 0.06, "film's_bonds_changed": {"broken": {"N–H": 2}, "made": {"H–H": 1}}, "neighbours_Å": "O 1.63, N 1.64, N 1.65", "guest's_Bader_charge_e": 1.74, "cell's_moment_μB": 0, "atoms_within_3.6_Å_of_the_guest_xyz": "O -1.52 -0.17 -0.57; N 0.61 -0.11 1.52; N 0.94 1.18 -0.67; Si 1.56 1.24 0.97; Si -2.20 1.40 -0.60; H 0.88 -0.87 -2.48; N -1.80 2.00 0.94; Si 0.18 2.46 -1.48; Si -0.26 -0.48 2.95; O -1.37 1.97 -1.85; Si -2.47 -1.45 -1.02; O -1.49 -2.66 -0.56; H 0.53 -1.49 -2.68; H 1.88 -2.65 -0.01; O -1.88 -0.17 2.66; N 1.00 2.78 1.59; Si -0.60 3.28 1.15"}, "cell 2": {"from_its_crystal_eV": 0.16, "film's_bonds_changed": {"broken": {"N–H": 1}}, "neighbours_Å": "H 1.35, N 1.57, O 1.70", "guest's_Bader_charge_e": 1.71, "cell's_moment_μB": 0, "atoms_within_3.6_Å_of_the_guest_xyz": "H 1.24 -0.41 -0.31; N -1.33 -0.81 0.19; O -0.06 1.69 0.21; Si 0.96 2.18 -1.03; O 0.39 1.36 -2.28; Si -2.52 0.04 1.05; Si -1.13 -2.43 0.71; Si -1.25 2.58 1.03; O 0.37 -3.03 0.55; O 2.48 1.88 -0.69; N -2.74 1.75 0.80; O 1.15 -1.74 2.62; H 2.94 -1.63 -0.07; N -2.03 -0.08 2.71"}, "cell 3": {"from_its_crystal_eV": -0.98, "film's_bonds_changed": {"broken": {"Si–O": 1, "Si–C": 1}, "made": {"Si–Si": 1}}, "neighbours_Å": "O 1.48, O 1.67, C 1.70", "guest's_Bader_charge_e": 1.73, "cell's_moment_μB": 0, "atoms_within_3.6_Å_of_the_guest_xyz": "O 0.67 0.29 1.29; O -1.34 0.96 -0.28; C 0.45 -1.25 -1.07; H 0.47 -2.16 -0.46; H -0.20 -1.46 -1.92; Si 0.10 1.34 2.33; Si -2.62 0.22 -1.06; Si 2.11 -1.05 -1.78; Si -1.90 2.05 1.05; O -3.08 -0.85 0.06; O 3.35 -1.03 -0.69"}}}, "+1": {"mean_from_its_crystal_eV": {"r²SCAN": 1.44, "r²SCAN+rVV10": 1.33, "PBEsol": 1.52}, "mean_from_the_free_atom_eV": {"r²SCAN": -2.36, "r²SCAN+rVV10": -2.55, "PBEsol": -2.46, "HSE06": -2.3, "DD-PBE0": -2.37}, "r²SCAN_lowest_sites": {"cell 1": {"from_its_crystal_eV": 2.25, "charge_correction_in_that_eV": 0.36, "film's_bonds_changed": {"broken": {"Si–O": 1}}, "neighbours_Å": "O 1.44, N 1.78, O 1.80, O 1.85", "guest's_Bader_charge_e": 1.76, "cell's_moment_μB": 1.0, "highest_filled_level": {"over_the_film's_valence_edge_eV": -0.35, "share_on_the_guest": 0.0}, "lowest_empty_level": {"over_the_film's_valence_edge_eV": 2.25, "share_on_the_guest": 0.01}, "atoms_within_3.6_Å_of_the_guest_xyz": "O -1.09 0.29 -0.90; N 1.14 1.34 0.28; O 1.31 -0.91 -0.84; O -0.42 -1.67 0.66; Si 2.32 0.37 -0.68; Si 0.60 -2.40 -0.49; Si -2.09 0.20 -2.10; Si 1.21 1.93 1.97; O -0.36 2.05 2.30; Si 1.07 2.95 -0.66; Si -1.67 -2.13 1.74; O 0.45 2.75 -2.11"}, "cell 2": {"from_its_crystal_eV": 1.4, "charge_correction_in_that_eV": 0.36, "film's_bonds_changed": {"broken": {"Si–O": 1}}, "neighbours_Å": "O 1.49, O 1.62, O 1.76, O 1.81", "guest's_Bader_charge_e": 1.77, "cell's_moment_μB": 1.0, "highest_filled_level": {"over_the_film's_valence_edge_eV": 0.03, "share_on_the_guest": 0.0}, "lowest_empty_level": {"over_the_film's_valence_edge_eV": 2.52, "share_on_the_guest": 0.0}, "atoms_within_3.6_Å_of_the_guest_xyz": "O 1.10 -0.96 0.31; O -1.44 -0.35 -0.65; O -0.51 0.78 1.49; O 0.59 1.66 -0.42; Si 0.68 1.90 1.24; Si -2.43 -1.45 0.25; Si -0.93 -0.31 2.68; Si -1.71 -0.24 -2.31; N -1.67 -1.59 1.75; Si 2.53 -1.57 0.70; O -0.48 -1.07 -2.96; C 2.34 1.40 1.89; Si 1.46 2.67 -1.47; O -1.57 1.29 -2.78; N 0.56 -0.71 3.47"}, "cell 3": {"from_its_crystal_eV": 0.67, "charge_correction_in_that_eV": 0.32, "film's_bonds_changed": {"broken": {"Si–O": 2}, "made": {"Si–O": 1}}, "neighbours_Å": "O 1.47, O 1.51, O 1.66", "guest's_Bader_charge_e": 1.76, "cell's_moment_μB": 1.0, "highest_filled_level": {"over_the_film's_valence_edge_eV": 0.01, "share_on_the_guest": 0.0}, "lowest_empty_level": {"over_the_film's_valence_edge_eV": 2.55, "share_on_the_guest": 0.0}, "atoms_within_3.6_Å_of_the_guest_xyz": "O 1.17 -0.51 0.72; O -0.38 1.15 -0.90; O -1.33 -0.99 0.14; Si -2.71 -0.08 -0.20; Si 1.36 -1.78 1.68; Si -1.36 1.47 -2.11; O -2.60 1.12 0.91; Si -1.27 -2.63 0.57; H -0.38 2.96 0.14; N 0.12 -2.95 1.48; O 1.79 1.66 -2.26; N -2.83 0.73 -1.70; O -0.53 0.48 -3.40"}}}, "+2": {"mean_from_its_crystal_eV": {"r²SCAN": 1.6, "r²SCAN+rVV10": 1.49, "PBEsol": 1.37}, "mean_from_the_free_atom_eV": {"r²SCAN": -2.19, "r²SCAN+rVV10": -2.4, "PBEsol": -2.61, "HSE06": -2.56, "DD-PBE0": -2.79}, "r²SCAN_lowest_sites": {"cell 1": {"from_its_crystal_eV": 2.2, "charge_correction_in_that_eV": 1.35, "film's_bonds_changed": "none", "neighbours_Å": "O 1.61, N 1.72, N 1.85, N 1.87", "guest's_Bader_charge_e": 1.74, "cell's_moment_μB": 0, "atoms_within_3.6_Å_of_the_guest_xyz": "O -1.13 -0.54 -1.01; N 1.04 -0.52 1.27; N 1.34 0.81 -0.99; N -1.14 1.38 0.53; H 1.50 -1.39 0.99; Si -1.83 1.01 -1.05; H 1.73 0.11 -1.62; Si 2.10 0.89 0.67; O -1.44 -0.59 2.36; O -0.94 1.60 -2.25; Si 0.58 2.16 -1.89; Si 0.11 -0.90 2.82; Si -2.00 0.90 2.04; Si -0.15 2.89 0.80; N 1.45 2.38 1.21; Si -2.05 -1.86 -1.42; O -1.04 -3.03 -0.92; N 0.20 3.41 -0.80"}, "cell 2": {"from_its_crystal_eV": 1.58, "charge_correction_in_that_eV": 1.32, "film's_bonds_changed": "none", "neighbours_Å": "O 1.66, O 1.68, O 1.70, N 1.75", "guest's_Bader_charge_e": 1.76, "cell's_moment_μB": 0, "atoms_within_3.6_Å_of_the_guest_xyz": "O 0.06 1.58 0.52; O -0.30 0.55 -1.56; O 1.29 -0.89 0.65; N -1.19 -1.24 0.35; H -1.40 -1.60 -0.59; Si 0.17 -2.06 1.12; Si -0.45 2.13 -0.97; Si 0.85 2.33 1.83; Si 2.56 -0.27 1.70; N 0.06 -1.71 2.77; Si -0.56 0.24 -3.23; C 1.65 0.98 2.75; O -1.94 2.62 -0.84; Si -2.63 -1.78 1.32; O 0.41 -3.46 0.44; O 3.50 0.33 0.53; Si 0.42 -0.18 3.56"}, "cell 3": {"from_its_crystal_eV": 1.03, "charge_correction_in_that_eV": 1.09, "film's_bonds_changed": {"broken": {"Si–O": 1}, "made": {"Si–O": 1}}, "neighbours_Å": "O 1.43, O 1.64, N 1.66", "guest's_Bader_charge_e": 1.75, "cell's_moment_μB": 0, "atoms_within_3.6_Å_of_the_guest_xyz": "O -1.20 -0.50 -0.60; O 0.35 1.58 0.24; N 1.46 -0.55 0.57; Si 1.90 1.18 0.72; Si -1.85 0.37 -1.78; Si 1.13 -1.55 1.99; O -1.07 1.84 -1.84; Si -0.24 2.77 -0.82; O -0.29 -2.28 1.77; Si 2.76 -1.30 -0.41; N 2.82 -0.36 -1.84; O 2.92 1.75 -0.34; N 0.94 -0.48 3.29"}}}}, "doubts": ["Some of these results are doubtful; see the notes after them."], "notes_on_the_results": {"doubts": ["No lower charge than the stablest was tried."]}, "run_times": ["the guest's starting places, by geometry alone, 3 runs: 13 to 18 s each on 4 vCPUs (AMD EPYC 9755).", "relaxations with a learned potential, and not DFT, 18 runs (123 atoms): 5 to 23 s each on one shared H100.", "relaxations at each charge, in r²SCAN at the searches' cutoff, in our DFT code, 3 runs (123 atoms): 60 to 71 s each on one H100.", "relaxations at each charge, in r²SCAN at the searches' cutoff, in our DFT code, 5 runs (123 atoms): 48 to 418 s each on 4 vCPUs (AMD EPYC 9755).", "single points in r²SCAN, then r²SCAN+rVV10, then PBEsol, with the search for lower states, in our DFT code, 12 runs (122 to 123 atoms): 45 to 476 s each on 8 vCPUs (AMD EPYC, AMD EPYC 9755).", "single points in HSE06, then DD-PBE0, with the search for lower states, in our DFT code, 3 runs (122 atoms): 16 to 19 s each on one H200.", "relaxations of the film with the guest taken out, in r²SCAN at the searches' cutoff, in our DFT code, 3 runs (122 atoms): 308 to 448 s each on 4 vCPUs (AMD EPYC 9755).", "single points in r²SCAN, with the search for lower states, in our DFT code, 2 runs (122 atoms): 60 to 100 s each on 8 vCPUs (AMD EPYC 9755).", "single points in HSE06, then DD-PBE0, with the search for lower states, in our DFT code, 9 runs (123 atoms): 15 to 28 s each on one H100.", "the free atom in r²SCAN, in our DFT code (1 atoms): 161 s on 8 vCPUs (AMD EPYC).", "the free atom in r²SCAN+rVV10, in our DFT code (1 atoms): 165 s on 8 vCPUs (AMD EPYC).", "the free atom in PBEsol, in our DFT code (1 atoms): 28 s on 8 vCPUs (AMD EPYC).", "the free atom in HSE06, in our DFT code (1 atoms): 61 s on 8 vCPUs (AMD EPYC).", "the free atom in DD-PBE0, in our DFT code (1 atoms): 63 s on 8 vCPUs (Intel Xeon).", "the guest's own crystal, relaxed in r²SCAN, in our DFT code (2 atoms): 19 s on 8 vCPUs (AMD EPYC).", "the guest's own crystal, relaxed in r²SCAN+rVV10, in our DFT code (2 atoms): 23 s on 8 vCPUs (AMD EPYC).", "the guest's own crystal, relaxed in PBEsol, in our DFT code (2 atoms): 16 s on 8 vCPUs (AMD EPYC)."]}